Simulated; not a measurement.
{"formula": "SrAuZn11", "space_group": "C2/m", "property": "plasma frequency and Fermi velocity", "method": {"name": "r²SCAN", "program": "The DFT code and BoltzTraP2 26.3.1", "known_error": "In our tests on 28 metals, its plasma frequencies missed the measured ones by 13% in the median and were mostly too high, most of all in the magnets Fe and FeSn, at 1.7 and 2.6 times the measured."}, "notes": ["BoltzTraP2 interpolated the bands from 13663 irreducible k-points. The sums over the Fermi surface are at 300 K, without spin–orbit coupling. The plasma frequency is Drude's, unscreened. All electrons are taken to have one mean free path λ, which isn't calculated. Correlations that make electrons heavier are left out."], "structure": {"cell": {"a": 5.18, "b": 12.885, "c": 6.846, "beta": 112.26}, "sites": [["Sr", "2a", 0, 0, 0], ["Au", "2c", 0, 0, 0.5], ["Zn", "2d", 0, 0.5, 0.5], ["Zn", "4e", 0.25, 0.25, 0], ["Zn", "8j", 0.1103, 0.3822, 0.2273], ["Zn", "8j", 0.1896, 0.1796, 0.3569]], "relaxed_in": "r²SCAN", "starting_structure": "a calculated one from the Alexandria database"}, "values": {"plasma_frequency_eV": 5.76, "rms_fermi_velocity_1e5_m_per_s": 7.82, "resistivity_times_mean_free_path_1e-16_ohm_m2": 12.5, "lowest_plasma_frequency_eV": 4.9, "highest_plasma_frequency_eV": 6.71, "resistivity_times_mean_free_path_along_best_axis_1e-16_ohm_m2": 10.4, "resistivity_times_mean_free_path_along_worst_axis_1e-16_ohm_m2": 15.6}, "ground_state": {"method": "r²SCAN", "program": "dft", "energy_above_hull_meV_per_atom": 86, "magnetic_order": "none"}, "notes_on_the_results": {"notes": ["The plasma frequency is 6.71 eV at 9° from a, 5.54 at 9° from the normal to the ab plane and 4.90 along b, with a root mean square of 5.76. On their own k-mesh, these sums have 0.34 states per eV and atom at the Fermi level.", "The resistivity times λ is 10.4 × 10⁻¹⁶ Ω m² at 10° from the normal to the bc plane, 12.7 at 10° from c and 15.6 along b, with a harmonic mean of 12.5."]}, "run_times": {"this_property": ["r²SCAN single point with band energies, 21 runs (13 atoms, 240 k-points): from 18 s (bands at 320 k-points) to 1.7 min (bands at 1,952 k-points) on 16 vCPUs, summing to 15 min.", "BoltzTraP2, band interpolation and Boltzmann transport, 4 runs (13 atoms, 7 bands): from 13 s (318 irreducible k-points) to 36 s (2,215 irreducible k-points) on 4 vCPUs (AMD EPYC), summing to 77 s.", "BoltzTraP2, band interpolation and Boltzmann transport, 2 runs (13 atoms, 7 bands): 1.8 min (6,280 irreducible k-points) and 13 min (13,663 irreducible k-points) on 32 vCPUs (AMD EPYC).", "Together these used 12 vCPU-hours."]}}